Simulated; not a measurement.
{"material": "amorphous Si₇₅La₂₅ oxynitride with 67% N", "nominal_atomic_percent": {"La": 10.4, "N": 39.14, "O": 19.28, "Si": 31.19}, "how_its_cells_were_made": "The learned potential PET-MAD-S 1.6 cooled 6 melts of about 100 atoms (starting temperature 3600 to 4100 K) at 79 to 89 K/ps, with its pressure corrected to DFT's, to 45% of their starting temperature, and then to 300 K in a few ps. VASP, in r²SCAN+rVV10 without spin, then relaxed each glass's atoms and volume at 0 K. Springs kept the hot anions from pairing. So fast a quench leaves more disorder than a real glass has, and the composition may really crystallise or unmix.", "cell": "Number 1 of 6. One cell's values scatter about the glass's.", "atoms_in_the_cell": {"La": 10, "N": 38, "O": 18, "Si": 30}, "structure": {"method": "A learned potential's quench, last relaxed in r²SCAN+rVV10 by our DFT code.", "cubic_cell_side_angstrom": 10.532, "positions_angstrom": {"La": [[4.87, 5.85, 10.03], [2.74, 2.91, 5.77], [0.44, 7.48, 2.72], [7.33, 3.77, 8.09], [1.47, 6.46, 6.97], [8.54, 6.95, 5.8], [1.44, 8.59, 9.56], [3.08, 2.34, 9.71], [8.68, 6.29, 10.4], [7.95, 2.47, 1.91]], "N": [[3.76, 7.26, 3.7], [5.69, 1.62, 3.44], [7.69, 10.19, 1.72], [9.43, 2.26, 7.3], [6.78, 4.38, 2.7], [0.37, 6.79, 0.37], [7.95, 7.21, 2.09], [3.9, 4.54, 3.65], [6.57, 1.5, 8.19], [6.29, 6.0, 7.26], [1.88, 0.99, 1.27], [4.32, 0.21, 2.04], [10.21, 1.24, 2.47], [9.83, 10.12, 8.0], [3.58, 5.53, 6.09], [7.15, 9.07, 7.36], [2.5, 8.56, 1.42], [0.06, 3.24, 5.26], [1.03, 9.66, 3.7], [0.2, 1.76, 9.83], [5.69, 3.72, 5.47], [6.1, 9.03, 3.6], [1.58, 0.33, 6.25], [9.34, 5.44, 3.65], [1.56, 4.07, 10.38], [8.34, 0.93, 9.97], [4.59, 10.29, 7.54], [1.4, 5.75, 4.51], [6.4, 6.28, 4.27], [2.75, 5.8, 1.49], [1.32, 3.66, 2.82], [5.03, 8.09, 5.99], [5.97, 2.04, 0.49], [3.74, 3.02, 1.41], [4.94, 7.9, 8.85], [3.23, 10.22, 9.95], [3.79, 10.13, 4.8], [9.6, 0.4, 5.22]], "O": [[8.01, 2.51, 4.77], [1.45, 3.83, 7.42], [10.23, 9.86, 0.5], [9.44, 3.82, 0.75], [5.92, 10.12, 9.91], [4.62, 3.96, 8.0], [6.95, 4.86, 9.94], [9.68, 5.19, 6.65], [9.84, 4.18, 8.82], [8.28, 8.75, 9.89], [2.42, 6.4, 9.31], [9.03, 9.03, 3.53], [9.19, 7.37, 8.12], [5.0, 7.29, 1.24], [2.59, 8.47, 7.06], [6.32, 0.78, 5.71], [2.24, 1.49, 3.92], [10.45, 8.42, 6.06]], "Si": [[3.12, 5.85, 4.48], [3.57, 7.33, 1.95], [5.01, 4.93, 6.73], [5.83, 7.67, 7.44], [8.52, 10.01, 0.35], [4.91, 1.85, 1.81], [2.12, 10.5, 4.66], [4.6, 9.55, 9.14], [0.01, 3.51, 10.15], [5.04, 10.43, 3.57], [6.39, 2.2, 4.91], [0.24, 4.52, 4.04], [6.23, 0.16, 7.22], [7.56, 8.81, 2.64], [2.92, 4.23, 2.23], [5.64, 4.69, 3.92], [9.53, 1.16, 8.68], [3.04, 10.15, 1.14], [10.37, 3.78, 7.14], [10.04, 10.36, 3.67], [7.73, 5.8, 3.05], [1.66, 5.74, 0.11], [5.33, 7.67, 4.37], [0.28, 0.83, 0.8], [6.58, 1.06, 9.82], [9.41, 2.03, 5.55], [3.84, 9.27, 6.36], [1.34, 1.95, 2.66], [0.09, 10.03, 6.37], [8.6, 8.88, 8.27]]}}, "density": {"method": "The volume that VASP's r²SCAN+rVV10 gave after the learned potential's quench.", "known_error": "It was 4% from the measured density (root mean square) in 45 oxide glasses and dense films.", "g_per_cm3": 4.34}, "thermal_conductivity": {"method": "Calculated by the harmonic theory of Allen and Feldman, in r²SCAN+rVV10 without spin, by our plane-wave PAW DFT code. That relaxed the cell's atoms again at its volume, to 0.003 eV/Å, and found its force constants by perturbation theory, at 500 eV and Γ. They were interpolated to 4×4×4 wavevectors, with the long-ranged forces of the Born charges. A mode's diffusivity sums its couplings to the others by the heat flux, and we gave that sum's delta function a Gaussian's standard deviation of 1.6 meV, which is four spacings of the lower half of the modes. The modes have Bose–Einstein statistics, and the structure is frozen at every temperature. Anharmonicity, the long free paths of sound waves, any electrons' heat and a film's interfaces are left out.", "known_error": "It usually reads low, and it failed its check on films. For about 55 bulk oxide glasses at room temperature, it gave a median 0.8 of the measured value, and 0.65 to 1.1 for eight in ten. About a quarter of those were measured as diffusivities, which we multiplied by our own heat capacities. For 19 oxide and nitride films the median was 0.8 too, but that range was 0.5 to 1.6, and it predicted the changes between one laboratory's films no better than assuming none. In–Zn and In–Ga–Zn oxides read 0.45 to 0.75, and no oxide of Hf or Zr could be checked. Other temperatures are nearly unchecked, and the cold values can be much lower still, as Si₃N₄'s was at 100 K.", "at_300_k_w_per_m_k": 0.897, "along_x_y_and_z_at_300_k_w_per_m_k": [0.923, 0.858, 0.909], "by_temperature_w_per_m_k": {"100 K": 0.345, "150 K": 0.542, "200 K": 0.695, "250 K": 0.81, "300 K": 0.897, "400 K": 1.01, "500 K": 1.08, "600 K": 1.13}}, "dielectric_response": {"method": "Perturbation theory in r²SCAN+rVV10 by our DFT code, on a shifted 2×2×2 mesh, with the ions' part from the harmonic modes at Γ. One soft mode can dominate that part in a cell.", "known_error": "These weren't themselves checked against measurements. In 356 oxide cells both constants were a median 2% above those of a method in VASP, whose static constant erred by about 25% against measured oxides. That one was 1.6 to 1.8 times too high for five of nine films with much La or Zr, and only 0.4 to 0.6 of the four highest measured constants, those of Nb₂O₅, SrTa₂O₆, LaLuO₃ and a bismuth borate.", "electronic_dielectric_constant": 4.39, "static_dielectric_constant": 14.0, "mean_born_charges_e": {"La": 4.11, "N": -2.59, "O": -2.27, "Si": 3.27}}, "run_times": ["r²SCAN+rVV10 relaxation, perturbation theory with a field and Allen–Feldman sums in our DFT code (96 atoms): 357 s on 16 vCPUs (AMD EPYC)."]}